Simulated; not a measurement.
{"formula": "AgPb4O4Cl", "space_group": "P4/n", "property": "refractive index and optical absorption", "method": {"name": "r²SCAN+rVV10 by independent particles, moved to HSE06's gap, without excitons, local fields, phonons or spin–orbit coupling", "program": "dft", "known_error": "In our tests on 54 crystals with direct gaps over 1.2 eV, it missed the refractive index measured below the gap by 3% on average, while Abbe numbers were about a quarter too high, and absorption near the edge was often only half the measured."}, "notes": ["Local fields would lower the index and the absorption most for light polarised perpendicular to its layers. In our tests on four layered semiconductors, that index less the one within the layers was 0.2 to 0.6 too high, so a large birefringence may be half the real one, and a small one many times too small or of the wrong sign.", "The onsets share the error of HSE06's gap. In our tests on 80 compounds of Cu or Ag, HSE06 missed the measured gap by 0.35 eV on average, and was usually too narrow.", "In our tests on five halides of Tl or Pb, HSE06's gap with the coupling was 0.4 to 1.0 eV narrower than the measured one.", "Coordinates of k are in the reciprocal axes of the conventional cell.", "The remaining notes are on the crystal's structure and ground state.", "r²SCAN+rVV10 puts Cu's and Ag's filled d levels too high, so such a compound's gap is typically 0.8 to 1.5 eV too narrow, and can close.", "With spin–orbit coupling a gap in r²SCAN+rVV10 is usually too narrow, so it needn't be nearer the real one than the gap without."], "caution": "Some of these results are doubtful; see the notes after them.", "structure": {"origin_choice": 2, "cell": {"a": 8.156, "c": 6.251}, "sites": [["Ag", "2c", 0.25, 0.25, 0.0873], ["Pb", "8g", 0.063, 0.603, 0.2357], ["O", "8g", 0.0069, 0.8412, 0.081], ["Cl", "2c", 0.25, 0.25, 0.4943]], "relaxed_in": "r²SCAN+rVV10", "starting_structure": "a measured one from the Crystallography Open Database"}, "values": {"refractive_index_at_long_wavelengths": 2.3, "electronic_permittivity": 5.28, "refractive_index_at_589_nm": 2.43, "refractive_index_at_589_nm_by_polarisation": {"across c": 2.42, "along c": 2.45}, "birefringence_at_long_wavelengths": 0.029, "birefringence_at_589_nm": 0.032, "abbe_number": 13, "onset_of_direct_absorption_at_1_per_μm_eV": 3.45, "onset_above_band_gap_eV": 0.43, "onset_of_direct_absorption_at_10_per_μm_eV": 3.66, "direct_absorption_at_589_nm_per_μm": 0, "efficiency_of_an_ideal_solar_cell_0.5_μm_thick_by_direct_absorption_percent": 1.3}, "ground_state": {"method": "r²SCAN+rVV10", "program": "dft", "energy_above_hull_meV_per_atom": 11, "magnetic_order": "none"}, "notes_on_the_results": {"notes": ["Every transition is moved up by 0.54 eV, which makes the least direct gap 3.42 eV, as in HSE06. The band gap in HSE06 is 3.02 eV, and without phonons nothing is absorbed between the two.", "The transition across r²SCAN+rVV10's least direct gap, at a point near k = (0, 0, 0.08), is allowed: its Kane energy 2|p|²/m is 1.51 eV, as a mean over polarisations (0.00 across c and 4.5 along c).", "The polarisations' onsets lie close together: their spread, from where one reaches 1 per μm to where all do, is 0.06 eV.", "Up to 10 eV, the mean ε₂, smoothed, has peaks of 7.4 at 5.1 eV and 6.2 at 6.7 eV.", "Sunlight (AM1.5G) offers 1.8 mA/cm² above the band gap of 3.02 eV, of which a film 500 nm thick on a mirror, with no reflection at its front, absorbs 0.5 by direct transitions. With only the radiative loss of a perfect absorber with that gap, a film's efficiency would be 1.3%. With so indirect a gap a real film also absorbs with a phonon's help, as silicon does, and could be far more efficient.", "Spin–orbit coupling, which is left out, narrows the least direct gap by 0.11 eV, and may move the onsets by as much."]}, "run_times": {"this_property": ["HSE06 single point with band energies (20 atoms, 36 k-points, bands at 7 k-points): 49 s on 16 vCPUs (AMD EPYC).", "r²SCAN+rVV10 single point with independent-particle optics, 2 runs (20 atoms, 48 k-points): 37 s (1 k-point for the optics, 37 empty bands) and 11 min (80 empty bands) on 4 vCPUs (AMD EPYC).", "Together these used 59 vCPU-minutes."]}}